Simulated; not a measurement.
{"material": "KTaO₃/BaTiO₃ on DyScO₃(001)", "family": "junctions of perovskite oxides", "design": {"substrate": "DyScO3", "face": "001", "first": "KTaO3", "second": "BaTiO3"}, "junction": "KTaO₃/BaTiO₃ on DyScO₃(001)", "structure": "perovskite", "substrate": "DyScO₃", "face": "(001)", "method": {"program": "dft", "version": "0.2.0 for most permittivities and relaxations of superlattices", "settings": "PAW at 520 eV. Each layer is relaxed in r²SCAN as a strained bulk crystal. Its band edges are those of a dielectric-dependent hybrid, which is PBE0 with its share of exact exchange set once to the inverse of the layer's electronic permittivity in r²SCAN. r²SCAN adds the shifts from a finer k-mesh and from spin–orbit coupling. The potentials at the atoms of an r²SCAN superlattice line up the two layers, whose middles are held while the interfaces relax, and the barriers are the mean of its two interfaces'."}, "check_against_measurements": {"summary": "The barrier for holes was compared with five measured junctions (Schafranek et al., 2011; Treske et al., 2015; Baniecki et al., 2017; Kim et al., 2019; Hoffmann et al., 2026), which are too few for a verdict. Two of the five are photoemission values that their authors think 0.3 and 0.4 eV too small, and two more junctions were left out since laboratories disagree. Its mean error was 0.58 eV in a value, more than the measured values' mean size of 0.34 eV, and 0.43 eV in a change between two junctions, which beats predicting no change (0.73 eV) only through one of the five. Two barriers calculated as 1.1 eV were measured as 0.16 and 0.30 eV, and one calculated as −0.54 eV as 0.15 eV. HSE06, which hadn't been chosen beforehand, did better on the same five, with 0.37 eV in a value and 0.16 eV in a change. The barrier for electrons did worse than predicting no change, with a mean error of 1.2 eV on six junctions, whose values were derived from valence offsets and gaps, or from tunnelling fits that their authors call underestimates (Kim et al., 2017 and 2019; Cho et al., 2021). Alloys and the gaps are unchecked.", "properties": {"barrier for holes": {"bar": "missed, with too few cases, an error in a change of 0.43 eV, against a bar of 0.35 and 0.73 for predicting no change, and an error in a value of 0.58 eV, against a bar of 0.17", "least_change_taken_as_resolved": "0.75 eV"}}, "failed": {"barrier for electrons": "an error in a change of 0.83 eV, against a bar of 0.13 and 0.27 for predicting no change"}}, "warnings": "An alloy is one small ordered cell, the interfaces are undoped, and the atoms don't vibrate. Whether a layer could be grown, or would relax its strain, separate or take another structure, is untested. Each bulk layer keeps a centre of inversion, so a ferroelectric is calculated unpolarised. The superlattice's free planes can polarise. In five junctions with a titanate, barring their moves in the plane changed the r²SCAN line-up by up to 0.05 eV. Relaxed in the DFT code's r²SCAN, eleven alloys' lattice constants lay from 0.1% below to 0.8% above the interpolated ones, so an alloy's strains can be out by that much. Two B cations in equal amounts are in rock-salt order, whose gap may be far from a random alloy's. The layers share an AO plane at one interface and a BO₂ plane at the other, and the barriers are the mean of the two. Those planes leave no charge even where the cations' valences differ, so any electron gas is left out.", "definitions": "The barrier for electrons is the second layer's conduction edge less the first's, and that for holes is the first's valence edge less the second's. Of the four methods, the last is the result, and the only one that the check against measurements speaks of. The substrate only sets the lattice in the plane. Strain is positive under tension, against a lattice that in an alloy is interpolated linearly between calculated ones.", "barriers_from_the_first_layer_into_the_second_eV": {"r²SCAN": {"electrons": -0.239, "holes": -0.26}, "HSE06": {"electrons": -0.154, "holes": -0.242}, "dielectric-dependent hybrid": {"electrons": -0.298, "holes": -0.463}, "that hybrid with spin–orbit coupling": {"electrons": -0.163, "holes": -0.464}}, "calculated_alignment": "straddling (type I)", "layers": [{"material": "KTaO₃", "is_an_ordered_model_of_an_alloy": false, "strains_along_the_cell_vectors_in_the_plane_percent": [-1.35, -1.35], "principal_strains_in_the_plane_percent": [-1.35, -1.35], "strain_along_the_growth_percent": 0.5, "mean_bonds_A": {"Ta–O": 1.98}, "mean_B_O_B_angles_degrees": {"in the plane": 179.9, "across the plane": 180.0}, "electronic_permittivity_r2scan": 4.88, "share_of_exact_exchange": 0.205, "orbitals_of_the_edges_r2scan": {"valence": {"O 2p": 1.0}, "conduction": {"Ta 5d": 1.0}}, "gap_eV": {"r²SCAN": 2.662, "HSE06": 3.62, "dielectric-dependent hybrid": 3.97, "that hybrid with spin–orbit coupling": 3.824}, "structure_before_relaxing_A": {"symbols": ["O", "O", "O", "O", "O", "O", "O", "O", "O", "O", "O", "O", "Ta", "Ta", "Ta", "Ta", "K", "K", "K", "K"], "cell": [[5.567, 0.0, 0.0], [0.0, 5.567, 0.0], [0.0, 0.0, 8.045188]], "positions": [[1.252575, 1.530925, -0.20114], [4.036075, 1.252575, 0.20114], [1.530925, 4.314425, -0.20114], [4.314425, 4.036075, 0.20114], [0.278336, 0.0, 2.011297], [2.505164, 2.7835, 2.011297], [1.252575, 1.530925, 4.223734], [4.036075, 1.252575, 3.821454], [1.530925, 4.314425, 4.223734], [4.314425, 4.036075, 3.821454], [-0.278336, 0.0, 6.033891], [3.061836, 2.7835, 6.033891], [0.0, 0.0, 0.0], [2.7835, 2.7835, 0.0], [0.0, 0.0, 4.022594], [2.7835, 2.7835, 4.022594], [2.7835, 0.0, 2.011297], [0.0, 2.7835, 2.011297], [2.7835, 0.0, 6.033891], [0.0, 2.7835, 6.033891]]}, "structure_after_relaxing_A": {"symbols": ["O", "O", "O", "O", "O", "O", "O", "O", "O", "O", "O", "O", "Ta", "Ta", "Ta", "Ta", "K", "K", "K", "K"], "cell": [[5.567, 0.0, 0.0], [0.0, 5.567, 0.0], [0.0, 0.0, 8.019799]], "positions": [[1.390608, 1.39288, 8.0192], [4.174108, 1.39062, 0.000599], [1.392892, 4.17638, 8.0192], [4.176392, 4.17412, 0.000599], [0.000691, 0.000161, 2.00495], [2.782809, 2.783661, 2.00495], [1.390608, 1.39288, 4.010499], [4.174108, 1.39062, 4.0093], [1.392892, 4.17638, 4.010499], [4.176392, 4.17412, 4.0093], [5.566309, -0.000161, 6.014849], [2.784191, 2.783339, 6.014849], [0.0, -0.0, 0.0], [2.7835, 2.7835, 0.0], [0.0, -0.0, 4.009899], [2.7835, 2.7835, 4.009899], [2.783471, -7e-06, 2.00495], [2.9e-05, 2.783493, 2.00495], [2.783529, 7e-06, 6.014849], [-2.9e-05, 2.783507, 6.014849]]}}, {"material": "BaTiO₃", "is_an_ordered_model_of_an_alloy": false, "strains_along_the_cell_vectors_in_the_plane_percent": [-1.45, -1.45], "principal_strains_in_the_plane_percent": [-1.45, -1.45], "strain_along_the_growth_percent": 1.09, "mean_bonds_A": {"Ti–O": 1.985}, "mean_B_O_B_angles_degrees": {"in the plane": 180.0, "across the plane": 180.0}, "electronic_permittivity_r2scan": 6.02, "share_of_exact_exchange": 0.166, "orbitals_of_the_edges_r2scan": {"valence": {"O 2p": 1.0}, "conduction": {"Ti 3d": 1.0}}, "gap_eV": {"r²SCAN": 2.164, "HSE06": 3.224, "dielectric-dependent hybrid": 3.209, "that hybrid with spin–orbit coupling": 3.198}, "structure_before_relaxing_A": {"symbols": ["O", "O", "O", "O", "O", "O", "O", "O", "O", "O", "O", "O", "Ti", "Ti", "Ti", "Ti", "Ba", "Ba", "Ba", "Ba"], "cell": [[5.567, 0.0, 0.0], [0.0, 5.567, 0.0], [0.0, 0.0, 8.05839]], "positions": [[1.252575, 1.530925, -0.201482], [4.036075, 1.252575, 0.201482], [1.530925, 4.314425, -0.201482], [4.314425, 4.036075, 0.201482], [0.278319, 0.0, 2.014597], [2.505181, 2.7835, 2.014597], [1.252575, 1.530925, 4.230677], [4.036075, 1.252575, 3.827713], [1.530925, 4.314425, 4.230677], [4.314425, 4.036075, 3.827713], [-0.278319, 0.0, 6.043792], [3.061819, 2.7835, 6.043792], [0.0, 0.0, 0.0], [2.7835, 2.7835, 0.0], [0.0, 0.0, 4.029195], [2.7835, 2.7835, 4.029195], [2.7835, 0.0, 2.014597], [0.0, 2.7835, 2.014597], [2.7835, 0.0, 6.043792], [0.0, 2.7835, 6.043792]]}, "structure_after_relaxing_A": {"symbols": ["O", "O", "O", "O", "O", "O", "O", "O", "O", "O", "O", "O", "Ti", "Ti", "Ti", "Ti", "Ba", "Ba", "Ba", "Ba"], "cell": [[5.567, 0.0, 0.0], [0.0, 5.567, 0.0], [0.0, 0.0, 8.074973]], "positions": [[1.391742, 1.391782, 8.074937], [4.175242, 1.391718, 3.6e-05], [1.391758, 4.175282, 8.074937], [4.175258, 4.175218, 3.6e-05], [3e-06, 4e-06, 2.018743], [2.783497, 2.783504, 2.018743], [1.391742, 1.391782, 4.037522], [4.175242, 1.391718, 4.037451], [1.391758, 4.175282, 4.037522], [4.175258, 4.175218, 4.037451], [5.566997, -4e-06, 6.056229], [2.783503, 2.783496, 6.056229], [0.0, 0.0, 0.0], [2.7835, 2.7835, 0.0], [0.0, 0.0, 4.037486], [2.7835, 2.7835, 4.037486], [2.78347, -1e-06, 2.018743], [3e-05, 2.783499, 2.018743], [2.78353, 1e-06, 6.056229], [-3e-05, 2.783501, 6.056229]]}}], "superlattice": {"thicknesses_A": {"BaTiO₃": 22.2, "KTaO₃": 26.1}, "atoms_held": [1, 3, 6, 8, 11, 14, 17, 20, 23, 26, 29, 31, 34, 36, 39, 42, 45, 48, 51, 53, 56, 59, 63, 66, 70, 73, 76, 79, 82, 85, 89, 92, 95, 98, 102, 105, 108, 111, 115, 118], "structure_before_relaxing_A": {"symbols": ["O", "O", "O", "O", "O", "O", "O", "O", "O", "O", "O", "O", "O", "O", "O", "O", "O", "O", "O", "O", "O", "O", "O", "O", "O", "O", "O", "O", "O", "O", "O", "O", "O", "Ti", "Ti", "Ti", "Ti", "Ti", "Ti", "Ti", "Ti", "Ti", "Ti", "Ti", "Ba", "Ba", "Ba", "Ba", "Ba", "Ba", "Ba", "Ba", "Ba", "Ba", "Ba", "O", "O", "O", "O", "O", "O", "O", "O", "O", "O", "O", "O", "O", "O", "O", "O", "O", "O", "O", "O", "O", "O", "O", "O", "O", "O", "O", "O", "O", "O", "O", "O", "O", "O", "O", "O", "O", "O", "O", "Ta", "Ta", "Ta", "Ta", "Ta", "Ta", "Ta", "Ta", "Ta", "Ta", "Ta", "Ta", "Ta", "K", "K", "K", "K", "K", "K", "K", "K", "K", "K", "K", "K", "K"], "cell": [[5.567, 0.0, 0.0], [0.0, 5.567, 0.0], [0.0, 0.0, 48.270522]], "positions": [[1.391742, 1.391782, 48.270487], [1.391742, 1.391782, 8.074937], [1.391742, 1.391782, 16.14991], [4.175242, 1.391718, 8.075009], [4.175242, 1.391718, 16.149982], [1.391758, 4.175282, 48.270487], [1.391758, 4.175282, 8.074937], [1.391758, 4.175282, 16.14991], [4.175258, 4.175218, 8.075009], [4.175258, 4.175218, 16.149982], [3e-06, 4e-06, 2.018743], [3e-06, 4e-06, 10.093716], [3e-06, 4e-06, 18.168689], [2.783497, 2.783504, 2.018743], [2.783497, 2.783504, 10.093716], [2.783497, 2.783504, 18.168689], [1.391742, 1.391782, 4.037522], [1.391742, 1.391782, 12.112495], [1.391742, 1.391782, 20.187468], [4.175242, 1.391718, 4.037451], [4.175242, 1.391718, 12.112424], [4.175242, 1.391718, 20.187397], [1.391758, 4.175282, 4.037522], [1.391758, 4.175282, 12.112495], [1.391758, 4.175282, 20.187468], [4.175258, 4.175218, 4.037451], [4.175258, 4.175218, 12.112424], [4.175258, 4.175218, 20.187397], [5.566997, 5.566996, 6.056229], [5.566997, 5.566996, 14.131202], [2.783503, 2.783496, 6.056229], [2.783503, 2.783496, 14.131202], [2.783503, 2.783496, 22.206175], [0.0, -0.0, 0.0], [0.0, -0.0, 8.074973], [0.0, -0.0, 16.149946], [2.7835, 2.7835, 8.074973], [2.7835, 2.7835, 16.149946], [0.0, -0.0, 4.037486], [0.0, -0.0, 12.112459], [0.0, -0.0, 20.187432], [2.7835, 2.7835, 4.037486], [2.7835, 2.7835, 12.112459], [2.7835, 2.7835, 20.187432], [2.78347, 5.566999, 2.018743], [2.78347, 5.566999, 10.093716], [2.78347, 5.566999, 18.168689], [3e-05, 2.783499, 2.018743], [3e-05, 2.783499, 10.093716], [3e-05, 2.783499, 18.168689], [2.78353, 1e-06, 6.056229], [2.78353, 1e-06, 14.131202], [5.56697, 2.783501, 6.056229], [5.56697, 2.783501, 14.131202], [5.56697, 2.783501, 22.206175], [1.390608, 1.39288, 24.210527], [1.390608, 1.39288, 32.230326], [1.390608, 1.39288, 40.250125], [4.174108, 1.39062, 24.211725], [4.174108, 1.39062, 32.231524], [4.174108, 1.39062, 40.251323], [4.174108, 1.39062, 0.000599], [1.392892, 4.17638, 24.210527], [1.392892, 4.17638, 32.230326], [1.392892, 4.17638, 40.250125], [4.176392, 4.17412, 24.211725], [4.176392, 4.17412, 32.231524], [4.176392, 4.17412, 40.251323], [4.176392, 4.17412, 0.000599], [0.000691, 0.000161, 26.216076], [0.000691, 0.000161, 34.235875], [0.000691, 0.000161, 42.255674], [2.782809, 2.783661, 26.216076], [2.782809, 2.783661, 34.235875], [2.782809, 2.783661, 42.255674], [1.390608, 1.39288, 28.221625], [1.390608, 1.39288, 36.241424], [1.390608, 1.39288, 44.261223], [4.174108, 1.39062, 28.220426], [4.174108, 1.39062, 36.240225], [4.174108, 1.39062, 44.260024], [1.392892, 4.17638, 28.221625], [1.392892, 4.17638, 36.241424], [1.392892, 4.17638, 44.261223], [4.176392, 4.17412, 28.220426], [4.176392, 4.17412, 36.240225], [4.176392, 4.17412, 44.260024], [5.566309, 5.566839, 22.206176], [5.566309, 5.566839, 30.225975], [5.566309, 5.566839, 38.245774], [5.566309, 5.566839, 46.265573], [2.784191, 2.783339, 30.225975], [2.784191, 2.783339, 38.245774], [2.784191, 2.783339, 46.265573], [0.0, 0.0, 24.211126], [0.0, 0.0, 32.230925], [0.0, 0.0, 40.250724], [2.7835, 2.7835, 24.211126], [2.7835, 2.7835, 32.230925], [2.7835, 2.7835, 40.250724], [2.7835, 2.7835, 0.0], [0.0, 0.0, 28.221025], [0.0, 0.0, 36.240824], [0.0, 0.0, 44.260623], [2.7835, 2.7835, 28.221025], [2.7835, 2.7835, 36.240824], [2.7835, 2.7835, 44.260623], [2.783471, 5.566993, 26.216076], [2.783471, 5.566993, 34.235875], [2.783471, 5.566993, 42.255674], [2.9e-05, 2.783493, 26.216076], [2.9e-05, 2.783493, 34.235875], [2.9e-05, 2.783493, 42.255674], [2.783529, 7e-06, 22.206176], [2.783529, 7e-06, 30.225975], [2.783529, 7e-06, 38.245774], [2.783529, 7e-06, 46.265573], [5.566971, 2.783507, 30.225975], [5.566971, 2.783507, 38.245774], [5.566971, 2.783507, 46.265573]]}, "structure_after_relaxing_A": {"symbols": ["O", "O", "O", "O", "O", "O", "O", "O", "O", "O", "O", "O", "O", "O", "O", "O", "O", "O", "O", "O", "O", "O", "O", "O", "O", "O", "O", "O", "O", "O", "O", "O", "O", "Ti", "Ti", "Ti", "Ti", "Ti", "Ti", "Ti", "Ti", "Ti", "Ti", "Ti", "Ba", "Ba", "Ba", "Ba", "Ba", "Ba", "Ba", "Ba", "Ba", "Ba", "Ba", "O", "O", "O", "O", "O", "O", "O", "O", "O", "O", "O", "O", "O", "O", "O", "O", "O", "O", "O", "O", "O", "O", "O", "O", "O", "O", "O", "O", "O", "O", "O", "O", "O", "O", "O", "O", "O", "O", "O", "Ta", "Ta", "Ta", "Ta", "Ta", "Ta", "Ta", "Ta", "Ta", "Ta", "Ta", "Ta", "Ta", "K", "K", "K", "K", "K", "K", "K", "K", "K", "K", "K", "K", "K"], "cell": [[5.567, 0.0, 0.0], [0.0, 5.567, 0.0], [0.0, 0.0, 48.270522]], "positions": [[1.381145, 1.38079, 48.27903], [1.391742, 1.391782, 8.074937], [1.392152, 1.391211, 16.144468], [4.175242, 1.391718, 8.075009], [4.174904, 1.391128, 16.14447], [1.380451, 4.186559, 48.279579], [1.391758, 4.175282, 8.074937], [1.392122, 4.175815, 16.144472], [4.175258, 4.175218, 8.075009], [4.174937, 4.175893, 16.144468], [0.000186, 0.00044, 2.096497], [3e-06, 4e-06, 10.093716], [-8e-06, -1.4e-05, 18.167713], [2.783623, 2.783542, 1.969262], [2.783497, 2.783504, 10.093716], [2.783477, 2.783496, 18.165991], [1.400164, 1.400305, 4.046836], [1.391742, 1.391782, 12.112495], [1.382486, 1.400663, 20.167447], [4.167017, 1.400302, 4.04681], [4.175242, 1.391718, 12.112424], [4.184172, 1.401029, 20.167438], [1.400151, 4.167158, 4.046697], [1.391758, 4.175282, 12.112495], [1.382627, 4.166053, 20.167428], [4.167006, 4.167164, 4.04667], [4.175258, 4.175218, 12.112424], [4.183969, 4.165757, 20.167445], [5.567004, 5.567057, 6.100417], [5.566997, 5.566996, 14.131202], [2.783536, 2.783605, 6.048895], [2.783503, 2.783496, 14.131202], [2.783542, 2.783597, 22.233541], [6.3e-05, 0.000469, -0.153503], [0.0, 0.0, 8.074973], [-0.000109, -3.4e-05, 16.134898], [2.7835, 2.7835, 8.074973], [2.78338, 2.783468, 16.137109], [0.000115, 0.000324, 3.984087], [0.0, 0.0, 12.112459], [0.000799, 0.000393, 20.151353], [2.783595, 2.78373, 4.106043], [2.7835, 2.7835, 12.112459], [2.784251, 2.783921, 20.153341], [2.783625, 5.567511, 2.038381], [2.78347, 5.566999, 10.093716], [2.783528, 5.567005, 18.184164], [0.000149, 2.784009, 2.038384], [3e-05, 2.783499, 10.093716], [3.7e-05, 2.783508, 18.155829], [2.783548, 0.000139, 6.065438], [2.78353, 1e-06, 14.131202], [5.567045, 2.783618, 6.065442], [5.56697, 2.783501, 14.131202], [5.566961, 2.783472, 22.098491], [1.382102, 1.40138, 24.217234], [1.390608, 1.39288, 32.230326], [1.392153, 1.390814, 40.245194], [4.183843, 1.400478, 24.217323], [4.174108, 1.39062, 32.231524], [4.175909, 1.39198, 40.245816], [4.186873, 1.381366, 0.008614], [1.382997, 4.166482, 24.217289], [1.392892, 4.17638, 32.230326], [1.390885, 4.174655, 40.245441], [4.184723, 4.165607, 24.217335], [4.176392, 4.17412, 32.231524], [4.174843, 4.175908, 40.246005], [4.186334, 4.187185, 0.009113], [-5.1e-05, -5e-05, 26.226774], [0.000691, 0.000161, 34.235875], [0.000179, 5.8e-05, 42.245109], [2.783252, 2.783409, 26.226628], [2.782809, 2.783661, 34.235875], [2.783216, 2.783013, 42.242973], [1.392113, 1.391236, 28.229972], [1.390608, 1.39288, 36.241424], [1.391531, 1.391141, 44.245443], [4.175265, 1.391889, 28.229589], [4.174108, 1.39062, 36.240225], [4.176575, 1.392159, 44.245256], [1.391429, 4.174979, 28.229859], [1.392892, 4.17638, 36.241424], [1.391014, 4.175853, 44.245038], [4.174574, 4.175699, 28.229639], [4.176392, 4.17412, 36.240225], [4.175201, 4.176726, 44.244786], [5.567101, 5.567023, 22.234119], [5.566513, 5.566949, 30.233406], [5.566309, 5.566839, 38.245774], [5.567214, 5.567845, 46.249672], [2.783833, 2.783471, 30.233353], [2.784191, 2.783339, 38.245774], [2.783756, 2.784526, 46.23705], [-7e-05, -3.4e-05, 24.204827], [0.0, 0.0, 32.230925], [-8.9e-05, -0.000228, 40.238294], [2.783428, 2.783461, 24.205497], [2.7835, 2.7835, 32.230925], [2.783478, 2.783253, 40.239912], [2.783579, 2.783912, -0.045248], [-0.000165, -6.6e-05, 28.222453], [0.0, 0.0, 36.240824], [6.6e-05, 0.000447, 44.235204], [2.783383, 2.78343, 28.222786], [2.7835, 2.7835, 36.240824], [2.783567, 2.784042, 44.23856], [2.783408, 5.566954, 26.224816], [2.783471, 5.566993, 34.235875], [2.783494, 5.567488, 42.243991], [-7.8e-05, 2.78348, 26.238531], [2.9e-05, 2.783493, 34.235875], [7.4e-05, 2.783455, 42.243947], [2.783434, -4.3e-05, 22.108109], [2.783376, -3.9e-05, 30.228434], [2.783529, 7e-06, 38.245774], [2.783609, 0.000897, 46.265721], [5.566951, 2.783475, 30.228887], [5.566971, 2.783507, 38.245774], [5.567216, 2.784161, 46.265699]]}}, "run_times": ["r²SCAN relaxation of a strained layer in the DFT code, 4 runs (20 atoms): 19 to 63 s each on 16 vCPUs (AMD EPYC, Intel Xeon).", "r²SCAN bands and permittivity of a strained layer in the DFT code, 2 runs (20 atoms): 41 to 91 s each on 16 vCPUs (AMD EPYC, Intel Xeon).", "r²SCAN, HSE06, dielectric-dependent hybrid and spin–orbit levels of a strained layer in the DFT code, 2 runs (20 atoms): 88 to 307 s each on 16 vCPUs (AMD EPYC, Intel Xeon).", "r²SCAN relaxation of the superlattice (120 atoms): 190 s on 16 vCPUs (AMD EPYC)."]}